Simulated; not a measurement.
{"formula": "Na4MnIn3Se8", "space_group": "R-3m", "property": "magnetic ground state among collinear orders", "method": {"name": "r²SCAN", "program": "dft", "known_error": "On metals of V to Ni other than oxides and halides in our tests, it told rightly whether a magnet has a net moment or is an antiferromagnet in 82 of 96, made strong magnets' net moments 14% too large on average, and gave moments to 13 of 22 that have no magnetic order. Its competing phases and elements may have used any of our builds. Put on one zero, their energies agreed within 0.13 meV per atom in nine of ten, but about one magnetic run in fifty ended in another state."}, "notes": ["The moments are spins alone, and a site's is that within a sphere whose radius is about 0.4 of its atom's shortest bond.", "A label such as Se2 counts that element's sites, in the structure's order.", "The polarisation is averaged over about 0.1 eV.", "Without a U, r²SCAN can turn an insulating sulfide or selenide with moments into a metal, as r²SCAN did GaV₄S₈ in our tests, though most such metals had no gap in HSE06 either.", "r²SCAN can give a metal moments that are too large, or that the real one lacks, and can choose the wrong order."], "caution": "Some of these results are doubtful; see the notes after them.", "structure": {"cell": {"a": 7.902, "c": 20.849}, "sites": [["Na", "3a", 0, 0, 0], ["Na", "9e", 0.5, 0, 0], ["Mn", "3b", 0, 0, 0.5], ["In", "9d", 0.5, 0, 0.5], ["Se", "6c", 0, 0, 0.2409], ["Se", "18h", 0.1616, 0.8384, 0.5722]], "relaxed_in": "r²SCAN", "starting_structure": "a calculated one from the Alexandria database"}, "values": {"magnetic_order": "ferromagnetic", "kind_of_order_is_decided_in_this_method": true, "net_moment_μB_per_formula_unit": 4.0, "magnetisation_T": 0.12, "site_moments_μB": {"Mn": 4.08, "Se2": -0.05}, "spin_polarisation_at_fermi_level_percent": 100, "whole_band_gap_of_the_insulating_spin_eV": 1.38, "list_of_orders": [{"order": "parallel spins", "energy_meV_per_magnetic_atom": 0}, {"order": "spins opposed in none of the Mn–Mn pairs at 7.90 Å and all at 8.31 Å", "energy_meV_per_magnetic_atom": 7.8}, {"order": "spins opposed in 1/3 of the Mn–Mn pairs at 7.90 Å and 1/6 at 8.31 Å", "energy_meV_per_magnetic_atom": 36}, {"order": "spins opposed in 2/3 of the Mn–Mn pairs at 7.90 Å and 1/3 at 8.31 Å", "energy_meV_per_magnetic_atom": 72}]}, "ground_state": {"method": "r²SCAN", "program": "dft", "energy_above_hull_meV_per_atom": 13}, "notes_on_the_results": {"notes": ["By their coarse meshes of k-points, the list's energies can be several meV off.", "This is the lowest state found from seven collinear starts. The list's distances and energies, per Mn, are from rougher runs with fewer k-points, on the structure relaxed from parallel spins. With the full k-points, and relaxed only where that promised a gain, the best other state lies 6.7 meV per Mn higher. The list leaves out further states, from +91 up.", "The Mn ions lie on a symmetry axis and, by a rough count from the net moment, may have their d level partly filled. Uniform strains that split it led to no clearly lower state, but no run started from a Jahn–Teller distortion that alternates from ion to ion. So r²SCAN could have missed a gap that needs such a distortion, or an order of the orbitals or charges.", "The ground state's Fermi level lies about 0.3 eV below a gap of about 0.5 eV, with 1 hole between them for every 16 atoms. It is a half-metal, with its gap in the minority spin."]}}